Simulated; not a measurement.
{"series": "Knocking O off a surface that it ends, along the normal (class: metal)", "what_changes": "the material, its face and the atom", "about": "These values are gathered from the members' own records, and the series may have further members that aren't given here. A pair of members is compared in the methods that have both. The methods disagree on it if two put it in opposite orders, each by more than any stated margin, and it's otherwise too close to tell if one is within that margin. Signs are counted likewise. A percentage is null where the mean size is within the margin. Agreement between methods doesn't show that they're right.", "quantities": [{"quantity": "the least kick that takes it off, in eV", "methods_and_checks": ["Molecular dynamics in r²SCAN in VASP, on few k-points, with each threshold found to within 3%. Where surfaces are compared, each has one site, chosen for its few bonds to the host, and beside a foreign atom if any is. It needn't be the easiest site. A group's atoms all get the same velocity, and the threshold for a recoil of just one of them could be quite different. A sample was searched again in other functionals. Three thresholds in r²SCAN were checked against electron-beam damage. A threshold's largest part is the energy to free an atom, which was checked by 24 elements' cohesive energies, without zero-point or spin–orbit terms. In r²SCAN those are a mean of 0.36 eV (6%) off, and the differences between elements 0.51 eV (25%), of which 94% have the right sign. The three thresholds meet the marks that were set beforehand, but those differences miss theirs, of 20%, so a comparison between elemental solids is rough."], "members": [{"member": "Ir(111), with a quarter layer of O in fcc hollows (2×2): O from atom 64, with 3 bonds to Ir", "r²SCAN": 4.83}, {"member": "Pt(111), with a quarter layer of O in fcc hollows (2×2): O from atom 64, with 3 bonds to Pt", "r²SCAN": 4.31}, {"member": "Ru(0001), with a quarter layer of O in hcp hollows (2×2): O from atom 64, with 3 bonds to Ru", "r²SCAN": 6.13}, {"member": "W(110), with half a layer of O in threefold hollows (2×1): O from atom 64, with 3 bonds to W", "r²SCAN": 7.56}]}, {"quantity": "the frozen removal energy, in eV", "methods_and_checks": ["In VASP, on few k-points. The energy to take the kicked atoms far away with every atom frozen, theirs and the slab's, as single points on the r²SCAN structure. The slab and the free atoms are each neutral, and each the lowest that a few starting spins led to. The other methods start from r²SCAN's electronic states, and only rVV10 has long-range dispersion. Nothing relaxes, so it's more than a desorption energy. It can't be measured."], "members": [{"member": "Ir(111), with a quarter layer of O in fcc hollows (2×2): O from atom 64, with 3 bonds to Ir", "r²SCAN": 4.79, "r²SCAN+rVV10": 4.91, "PBEsol": 5.52, "RPBE": 4.39}, {"member": "Pt(111), with a quarter layer of O in fcc hollows (2×2): O from atom 64, with 3 bonds to Pt", "r²SCAN": 4.28, "r²SCAN+rVV10": 4.4, "PBEsol": 5.0, "RPBE": 3.82}, {"member": "Ru(0001), with a quarter layer of O in hcp hollows (2×2): O from atom 64, with 3 bonds to Ru", "r²SCAN": 5.98, "r²SCAN+rVV10": 6.09, "PBEsol": 6.68, "RPBE": 5.53}, {"member": "W(110), with half a layer of O in threefold hollows (2×1): O from atom 64, with 3 bonds to W", "r²SCAN": 7.39, "r²SCAN+rVV10": 7.5, "PBEsol": 7.95, "RPBE": 6.83}], "agreement": {"margin": 0.1, "all methods": {"on_each_member's_sign": {"agree": 4, "disagree": 0}, "on_each_pair's_order": {"agree": 6, "disagree": 0}}, "r²SCAN+rVV10 against r²SCAN": {"on_each_member's_sign": {"agree": 4, "disagree": 0}, "on_each_pair's_order": {"agree": 6, "disagree": 0}, "mean_difference": 0.115, "mean_absolute_difference_as_percent_of_the_mean_size": 2.0, "mean_absolute_difference_in_changes_between_members_as_percent_of_their_mean_size": 0.4}, "PBEsol against r²SCAN": {"on_each_member's_sign": {"agree": 4, "disagree": 0}, "on_each_pair's_order": {"agree": 6, "disagree": 0}, "mean_difference": 0.677, "mean_absolute_difference_as_percent_of_the_mean_size": 12.1, "mean_absolute_difference_in_changes_between_members_as_percent_of_their_mean_size": 5.0}, "RPBE against r²SCAN": {"on_each_member's_sign": {"agree": 4, "disagree": 0}, "on_each_pair's_order": {"agree": 6, "disagree": 0}, "mean_difference": -0.468, "mean_absolute_difference_as_percent_of_the_mean_size": 8.3, "mean_absolute_difference_in_changes_between_members_as_percent_of_their_mean_size": 4.7}}}]}